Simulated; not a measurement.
{"material": "A free film of tetragonal (P4₂/nmc) HfO2 with (101) faces, 2 layers of cations thick, at its crystal's own lattice, bare", "series": ["A free film of tetragonal (P4₂/nmc) HfO2 with (101) faces, at its crystal's own lattice, bare. What changes is the thickness.", "A free film of HfO2 with faces that come from the fluorite cube's {111}, 2 layers of cations thick, at its crystal's own lattice, bare. What changes is the phase and its face.", "A free film of a compound in the phase tetragonal (P4₂/nmc) with (101) faces, 2 layers of cations thick, at its crystal's own lattice, bare. What changes is the compound.", "A free film of tetragonal (P4₂/nmc) HfO2 with (101) faces, 2 layers of cations thick, bare. What changes is the strain.", "A free film of tetragonal (P4₂/nmc) HfO2 with (101) faces, 2 layers of cations thick, at its crystal's own lattice, with both faces ended alike. What changes is the ending."], "method": "Plane-wave PAW DFT in VASP 6.6.1, with static nuclei and a 600 eV cutoff, on a neutral periodic film of Hf8O16 with 14 Å of vacuum and a dipole correction. It was cut from the crystal's r²SCAN+rVV10 structure (indexed on a cell of 3.565, 3.565 and 5.157 Å at 90.0°, 90.0° and 90.0°), with a face of 7.131 × 7.212 Å at 60.4°. Energies are on a 1×2 k-mesh that is shifted off Γ. Levels are on a 2×2 one with Γ, which can miss a band's edge, and so are HSE06's energies, as differences from r²SCAN+rVV10's. One-shot HSE06 is HSE06's energy and levels on r²SCAN+rVV10's orbitals, without self-consistency. There is no vibrational energy, substrate or electrode. The learned potential PET-MAD, with an electrostatic term of ours, relaxed 252 arrangements of a face on 1 cut between the layers of cations, with the inside held, and then 10 whole films. It also relaxed 3 starts made from the forms that like films take at another thickness or strain, in a smaller cell or in a like compound. With steps from PET-MAD, r²SCAN+rVV10 relaxed 2 structures, and this is the lowest that keeps the phase. The others ended -0.01 eV from it. No larger cell was searched, and no other phase unless this film or a like one fell into it. Every atom was free, with no symmetry. The other functionals' values are single points on that structure and on its crystal's. By our own marks, a film keeps its phase if at most a twentieth of its middle layers' bonds break, as few are new, and as vectors they lie within 0.3 Å of the crystal's on average, and keep 40% of the differences between their lengths. A bond that moves by over 1.2 Å counts as broken.", "known_errors": ["r²SCAN+rVV10's bare surface energies, as means over Wulff shapes, against 17 measured on oxides, nearly all by calorimetry on powders: 28% off on average (our mark is 25%), and 7 are too large in size; the changes between them are 79% off (mark 50%), and 37 of 49 go the right way. This missed our marks. The measurements disagree too: monoclinic ZrO2 has 3.45 J/m² by its heat of solution (Radha et al., 2009), and 1.93 by that of adsorbing water (Drazin and Castro, 2015).", "r²SCAN+rVV10's shifts of the outer atoms, against 18 from diffraction on TiO2, Al2O3, MgO and ZnO: 64% off on average (our mark is 40%), and 12 are too large in size; 16 of 18 have the right sign. This missed our marks.", "The crystals' ionisation energies in HSE06, one-shot or self-consistent, against 9 from photoemission on oxides and GaN: 7% off on average (our mark is 10%), and 3 are too large in size; the changes between them are 71% off (mark 50%), and 24 of 27 go the right way. This missed our marks.", "A search with twice the effort, from another seed, found a lower form, by over 0.02 J/m², in 0 of 40 bare films that keep their phase. The largest gain was 0.00 J/m², or 0% of their mean surface energy.", "The records give the forms so found, but a film with no such start may have missed as much.", "In PBEsol, Quantum ESPRESSO's energies for each area differ from VASP's by 1.1% on average, in 82 of our bare films.", "On average over the 348 of our bare HfO2 films that had both, one-shot HSE06 differs from self-consistent HSE06 by 0.3% in the energy for each area, +0.05 eV (+0.6%) in the ionisation energy and +0.13 eV (+2.5%) in the gap.", "Another code, our DFT code, with its own PAW files, puts the polar, antipolar and tetragonal crystals' r²SCAN+rVV10 energies over the monoclinic's within 2.1 meV per cation of VASP's, and within 3.5%."], "thickness_at_the_crystal's_density_nm": 0.59, "r²SCAN+rVV10_phase": "Of the 32 bonds that its middle has as cut, it has broken 0, and it has made 0 new. As vectors they lie 0.14 Å from the crystal's, and have 50% of the differences between their lengths. The coordination there is 6.5. So it keeps its phase.", "energies": {"about": "The film's energy over that of its crystal, for the area of its two faces, so it's their mean.", "surface_energy_J_per_m2": {"r²SCAN+rVV10": 1.478, "r²SCAN": 1.249, "PBEsol": 1.178, "LDA": 1.413, "one-shot HSE06": 1.14, "HSE06": 1.137, "spread_as_percent_of_the_main_value": 23}, "the_compound's_usual_phase": "monoclinic (P2₁/c)", "the_film's_energy_over_that_phase's_crystal_meV_per_cation": {"r²SCAN+rVV10": 1158.7, "r²SCAN": 1018.4, "PBEsol": 956.5, "LDA": 1100.3, "one-shot HSE06": 950.9, "HSE06": 948.2}, "its_own_crystal's_part_of_that_meV_per_cation": {"r²SCAN+rVV10": 127.8, "r²SCAN": 147.5, "PBEsol": 134.8, "LDA": 114.6, "one-shot HSE06": 155.5, "HSE06": 154.7}}, "r²SCAN+rVV10_stress": {"about": "The film's stress beyond its crystal's, as the mean of its two faces. It's positive where a face would shrink, and x is along the cell's first axis.", "surface_stress_N_per_m": {"xx": 6.12, "yy": 5.89, "xy": -0.01}}, "levels_eV": {"the_top's_vacuum_over_the_bottom's": {"r²SCAN+rVV10": 0.0, "r²SCAN": 0.0, "PBEsol": 0.0, "LDA": 0.0, "HSE06": 0.0}, "about_the_edges": "Against the vacuum beside each face. The film's own edges are its last filled and first empty levels, wherever in the film they lie. The crystal's edges are those of the bulk, placed by the mean potential at the middle layers' cations, so they leave out surface states and confinement.", "the_film's_own_edges": {"r²SCAN+rVV10": {"top": {"ionisation_energy": 7.17, "electron_affinity": 2.2}, "bottom": {"ionisation_energy": 7.17, "electron_affinity": 2.2}, "gap": 4.97}, "one-shot HSE06": {"top": {"ionisation_energy": 7.91, "electron_affinity": 1.67}, "bottom": {"ionisation_energy": 7.91, "electron_affinity": 1.67}, "gap": 6.24}, "HSE06": {"top": {"ionisation_energy": 7.85, "electron_affinity": 1.76}, "bottom": {"ionisation_energy": 7.85, "electron_affinity": 1.76}, "gap": 6.09}}, "the_crystal's_edges": {"r²SCAN+rVV10": {"top": {"ionisation_energy": 7.73, "electron_affinity": 2.56}, "bottom": {"ionisation_energy": 7.73, "electron_affinity": 2.56}, "gap": 5.18}, "one-shot HSE06": {"top": {"ionisation_energy": 8.44, "electron_affinity": 2.09}, "bottom": {"ionisation_energy": 8.44, "electron_affinity": 2.09}, "gap": 6.35}, "HSE06": {"top": {"ionisation_energy": 8.41, "electron_affinity": 2.17}, "bottom": {"ionisation_energy": 8.41, "electron_affinity": 2.17}, "gap": 6.25}}}, "r²SCAN+rVV10_structure": {"about": "Coordinations are Hoppe's effective ones, with their weighted bond lengths. An anion's charge is Bader's, with its hydrogens'. A face's anions are those down to 1.2 Å under its outer layer of cations.", "space_group_within_0.05_A": "P2_1/m", "its_cut_leaves_two_like_faces": true, "the_crystal": {"coordination": 6.8, "bond_A": 2.143, "bader_charge_e": 2.68, "anions": ["8 O on 4 cations at 2.21 Å, -1.34 e"]}, "layers_of_cations_from_the_top": {"coordination": [6.5, 6.5], "bond_A": [2.164, 2.164], "bader_charge_e": [2.67, 2.67]}, "spacings_between_them_A": [2.816], "their_changes_from_the_crystal's_percent": [-4.0], "each_face's_anions_and_any_foreign_ones_inside": {"top": ["4 O on 3 cations at 2.21 Å, -1.35 e", "4 O on 4 cations at 2.17 Å, -1.32 e"], "bottom": ["4 O on 3 cations at 2.21 Å, -1.35 e", "4 O on 4 cations at 2.17 Å, -1.32 e"]}, "cell_A": [[7.131, 0.0, 0.0], [3.565, 6.269, 0.0], [0.0, 0.0, 18.5]], "fractional_positions": {"O": "0.9636 0.5731 0.6205; 0.4636 0.5731 0.6205; 0.4793 0.0419 0.6151; 0.9792 0.0419 0.6151; 0.1288 0.2429 0.5403; 0.6287 0.2430 0.5403; 0.1450 0.7101 0.5323; 0.6451 0.7101 0.5323; 0.2949 0.9103 0.4677; 0.7949 0.9104 0.4677; 0.8115 0.3774 0.4597; 0.3114 0.3775 0.4597; 0.4609 0.5784 0.3849; 0.9609 0.5785 0.3849; 0.4763 0.0474 0.3795; 0.9765 0.0473 0.3795", "Hf": "0.3060 0.8884 0.5789; 0.8060 0.8884 0.5789; 0.7995 0.4014 0.5734; 0.2995 0.4014 0.5734; 0.6406 0.2191 0.4266; 0.1407 0.2189 0.4266; 0.6341 0.7320 0.4211; 0.1341 0.7321 0.4211"}}, "run_times": ["a crystal's r²SCAN+rVV10 relaxation in VASP, with steps from PET-MAD, 6 runs (12 atoms): 264 to 519 s each on 8 vCPUs (AMD EPYC).", "a search of the faces with the learned potential PET-MAD, 2 runs (24 atoms): 119 to 127 s each on 16 vCPUs (AMD EPYC, Intel Xeon).", "a film's r²SCAN+rVV10 relaxation in VASP, with steps from PET-MAD, 2 runs (24 atoms): 455 to 689 s each on 8 vCPUs (AMD EPYC, Intel Xeon).", "relaxations with the learned potential PET-MAD (24 atoms): 39 s on 8 vCPUs (AMD EPYC).", "a film's single points in VASP, in r²SCAN+rVV10, r²SCAN, PBEsol and the LDA, with Bader's charges by critic2 (24 atoms): 409 s on 8 vCPUs (AMD EPYC).", "a film's one-shot HSE06 single point in VASP, after one in r²SCAN+rVV10 (24 atoms): 765 s on 16 vCPUs (Intel Xeon).", "a film's HSE06 single point in VASP, after one in r²SCAN+rVV10 (24 atoms): 2,388 s on 16 vCPUs (Intel Xeon).", "a crystal's single points in VASP, in r²SCAN+rVV10, r²SCAN, PBEsol and the LDA, with Bader's charges by critic2, 2 runs (12 atoms): 244 to 288 s each on 8 vCPUs (AMD EPYC).", "a crystal's one-shot HSE06 single point in VASP, after one in r²SCAN+rVV10, 3 runs (12 atoms): 135 to 234 s each on 8 vCPUs (AMD EPYC).", "a crystal's HSE06 single point in VASP, after one in r²SCAN+rVV10, 3 runs (12 atoms): 583 to 1,363 s each on 32 vCPUs (AMD EPYC).", "a crystal's r²SCAN+rVV10 relaxation in VASP, with steps from PET-MAD, 3 runs (12 to 24 atoms): 415 to 482 s each on 16 vCPUs (AMD EPYC).", "a crystal's single points in VASP, in r²SCAN+rVV10, r²SCAN, PBEsol and the LDA, with Bader's charges by critic2 (12 atoms): 176 s on 16 vCPUs (AMD EPYC)."]}